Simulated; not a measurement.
{"formula": "BaPuO3", "space_group": "Pnma", "property": "magnetic ordering temperature, exchange couplings and magnons", "method": {"name": "r²SCAN+U (U = 1 eV on Pu) fit to collinear orders' energies, with a classical Monte Carlo", "program": "The DFT code and UppASD 6.0.2", "known_error": "Our tests had too few crystals with such spins to give its error."}, "notes": ["The couplings are from the energies of collinear orders, with the relaxed crystal held. 20 runs were made, in cells of up to 40 atoms. The k-meshes have 16 to 36 points.", "The Curie–Weiss temperature is much rougher than an ordering temperature, and can have the wrong sign where couplings compete.", "With the same couplings, quantum spins S would have mean-field and Curie–Weiss temperatures (S + 1)/S times as large as these classical ones.", "With a U the couplings and magnons may still be too strong. Classical spins order too low, which can hide that in the temperature.", "The remaining notes are on the crystal's structure and ground state.", "With spin–orbit coupling a gap in r²SCAN+U is usually too narrow, so it needn't be nearer the real one than the gap without.", "r²SCAN+U can choose the wrong magnetic order, or give one to a crystal that really has none."], "caution": "The crystal's structure or ground state is in some doubt; see the notes after the results.", "values": {"curie_temperature_K": null}, "structure": {"cell": {"a": 6.189, "b": 8.769, "c": 6.232}, "sites": [["Ba", "4c", 0.0154, 0.25, 0.4897], ["Pu", "4a", 0, 0, 0], ["O", "4c", 0.4872, 0.25, 0.5738], ["O", "8d", 0.2327, 0.5443, 0.7326]], "relaxed_in": "r²SCAN+U (U = 1 eV on Pu)", "starting_structure": "a measured one from the Crystallography Open Database"}, "ground_state": {"method": "r²SCAN+U", "program": "dft", "energy_above_hull_meV_per_atom": 0, "magnetic_order": "ferromagnetic"}, "notes_on_the_results": {"notes": ["Because of the f moments of Pu, none of the figures below is given as a value.", "They are fitted to E = −Σ J e·e over pairs of unit vectors, so a positive J favours parallel spins. There are 10 couplings, out to 8.8 Å, which take in those of longer bonds. Of the couplings, 2 are too small to tell from none, and taken as none. The fit misses the energies by 0.06 meV per spin, where those energies span 11 meV per spin. The spins are Pu 4.0 μB, by the orders' net moments. Spin–orbit coupling is left out, and the functional describes the f moments of Pu badly, so what follows may be far from the truth.", "The chief couplings in meV, each with the first atom's number of such neighbours: Pu–Pu +4.50 (2 at 4.39 Å), +0.63 (4 at 4.39 Å), −0.10 (2 at 6.19 Å), −0.05 (4 at 6.21 Å), +0.05 (4 at 6.21 Å), −0.02 (4 at 7.58 Å), −0.02 (4 at 7.62 Å), +0.36 (2 at 8.78 Å).", "All of one atom's couplings add up to: Pu +11.9 meV.", "In the model this order is stable against every small turn, so no spiral, canting or other order lies lower.", "In a classical Monte Carlo (UppASD) it orders at 27 K, against 46 K in mean field. The Curie–Weiss temperature is +46 K.", "Magnons, by UppASD's linear spin-wave theory without anisotropy: their band is 11 meV wide, and the stiffness D of ħω = Dq² is 17 meV Å², the geometric mean of three principal values that run from 10 to 42. That is an exchange stiffness A of 0.33 pJ/m.", "The remaining notes are on the crystal's structure and ground state.", "The ground state's moments on plutonium are the spins alone, without the orbital moments that spin–orbit coupling brings. The real moments on plutonium, and their order, may be quite different, or they may vanish."]}, "run_times": {"this_property": ["r²SCAN+U single point, 4 runs (20 atoms, 36 k-points, spin-polarised): 70 s to 1.8 min each on 4 vCPUs (AMD EPYC), summing to 6.5 min.", "r²SCAN+U single point, 16 runs (40 atoms, spin-polarised): from 68 s (16 k-points) to 1.7 min (18 k-points) on 16 vCPUs (AMD EPYC), summing to 22 min.", "UppASD, classical Heisenberg Monte Carlo temperature scan with the model's ground state and spin waves (4 spins and 52 couplings per cell, supercells of some thousands of spins): 27 s on 16 vCPUs (AMD EPYC).", "Together these used 6.4 vCPU-hours."]}}